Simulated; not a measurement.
{"formula": "HfRuRhIn", "space_group": "F-43m", "property": "band gap", "method": {"name": "HSE06, without phonons or spin–orbit coupling, but for the values that name the coupling", "program": "dft", "known_error": "In our tests HSE06 closed several narrow gaps, of up to 0.3 eV, and an optical one of 0.75 eV. A zero can also be false where the real crystal has a lower symmetry."}, "values": {"band_gap_eV": 0.0, "band_gap_with_spin_orbit_eV": 0.0}, "structure": {"cell": {"a": 6.417}, "sites": [["Hf", "4a", 0, 0, 0], ["Ru", "4c", 0.25, 0.25, 0.25], ["Rh", "4d", 0.75, 0.75, 0.75], ["In", "4b", 0.5, 0.5, 0.5]], "relaxed_in": "r²SCAN", "starting_structure": "a calculated one from the Open Quantum Materials Database"}, "ground_state": {"method": "r²SCAN", "program": "dft", "energy_above_hull_meV_per_atom": 0, "band_gap_eV": 0.0, "band_gap_with_spin_orbit_eV": 0.0, "magnetic_order": "none"}, "notes_on_the_results": {"notes": ["When HSE06 is made self-consistent with spin–orbit coupling, there is still no gap."]}, "run_times": {"this_property": ["HSE06 single point with band energies (4 atoms, 6×6×6 k-mesh, bands at 3 k-points): 12 s on 16 vCPUs (AMD EPYC).", "r²SCAN+SOC single point with band energies (4 atoms, 432 k-points, with a search for the band edges over many further k-points): 12 s on 4 vCPUs (AMD EPYC).", "HSE06+SOC single point with band energies (4 atoms, 6×6×6 k-mesh, bands at 1 k-point): 66 s on 16 vCPUs (AMD EPYC).", "Together these used 22 vCPU-minutes."]}}